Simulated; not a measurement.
{"material": "amorphous In₁₉Ge₁₃Se₆₈", "nominal_atomic_percent": {"Ge": 13.0, "In": 19.0, "Se": 68.0}, "how_its_cells_were_made": "A learned potential (a NEP) cooled 6 melts of about 100 atoms (starting temperature 1200 K) at 0.7 K/ps, under 0.3 GPa, and another, PET-MAD, annealed them. VASP, in r²SCAN+rVV10 without spin, then relaxed each glass's atoms and volume at 0 K. The melts were cooled under a load, which was chosen to bring six trial glasses near their measured densities. So fast a quench leaves more disorder than a real glass has, and the composition may really crystallise or unmix.", "cells": 6, "density": {"method": "The volume that VASP's r²SCAN+rVV10 gave after the learned potential's quench.", "known_error": "It was about 4% under the measured density in 32 chalcogenide glasses and films.", "g_per_cm3": 4.86}, "thermal_conductivity": {"method": "Calculated by the harmonic theory of Allen and Feldman, in r²SCAN+rVV10 without spin, by our plane-wave PAW DFT code. That relaxed each cell's atoms again at its volume, to 0.003 eV/Å, and found its force constants by perturbation theory, at 300 eV and Γ. They were interpolated to 4×4×4 wavevectors, with the long-ranged forces of the Born charges. Those forces are left out in cells 1, 2, 3 and 5, where the filled and empty levels at that k-point, which may be a defect's, lie within 0.5 eV, and the levels there are smeared by 0.05 eV. A mode's diffusivity sums its couplings to the others by the heat flux, and we gave that sum's delta function a Gaussian's standard deviation of 0.38 to 0.42 meV, which is four spacings of the lower half of the modes. The modes have Bose–Einstein statistics, and the structure is frozen at every temperature. Anharmonicity, the long free paths of sound waves, any electrons' heat and a film's interfaces are left out.", "known_error": "It usually reads low, and it failed its check on changes. For about 35 chalcogenide glasses and films at room temperature, it gave a median of about 0.75 of the measured value, and 0.6 to 1.15 for eight in ten. Most bulk selenides read about 0.7, as did Ge₂Sb₂Te₅, the best-measured film, while one laboratory's films and two Te-rich glasses mostly read high. It followed the changes among bulk Ge–Ga–Se glasses, but among like tellurides it did worse than assuming none. Other temperatures are unchecked, and many such glasses soften or crystallise below 600 K.", "numerical_tests": "In tests on about ten chalcogenide cells, another k-point moved the value at 300 K by up to 4%, and the recommended 500 eV by about 1% at most. Leaving out the Born charges' forces lowered it by 2 to 6%. VASP's force constants, with our own sum, gave 7% more in one cell. Twice the atoms moved GeSe₂'s by −1 ± 3%.", "at_300_k_w_per_m_k": 0.162, "its_standard_error_over_the_cells": 0.005, "by_cell_at_300_k_w_per_m_k": {"1": 0.151, "2": 0.153, "3": 0.178, "4": 0.173, "5": 0.151, "6": 0.164}, "thermal_diffusivity_at_300_k_mm2_per_s": 0.119, "by_temperature_w_per_m_k": {"100 K": 0.146, "150 K": 0.155, "200 K": 0.159, "250 K": 0.161, "300 K": 0.162, "400 K": 0.163, "500 K": 0.163, "600 K": 0.164}}, "minimum_thermal_conductivity": {"method": "Cahill and Pohl's formula, for comparison, with the speeds of sound from Voigt's averages of VASP's r²SCAN+rVV10 elastic constants. For those a learned potential proposed how the ions follow a strain.", "known_error": "It reads high. For about 35 chalcogenides, the value at 300 K was a median 1.3 times the measured one, and 1.1 to 2.1 for eight in ten. Such cells' Young's moduli average about 14% under the measured ones, so the speeds are probably a little low.", "longitudinal_and_transverse_speeds_km_per_s": [2.54, 1.41], "at_300_k_w_per_m_k": 0.31, "at_high_temperature_w_per_m_k": 0.32}, "thermodynamics": {"method": "Our harmonic sums over the same r²SCAN+rVV10 modes of our DFT code, at constant volume.", "known_error": "They weren't checked against measurements. They leave out anharmonicity, expansion, the glass transition and the configurational entropy.", "heat_capacity_j_per_g_k": {"100 K": 0.208, "150 K": 0.246, "200 K": 0.264, "250 K": 0.274, "300 K": 0.28, "400 K": 0.286, "500 K": 0.288, "600 K": 0.29}, "vibrational_entropy_at_300_k_j_per_k_and_mole_of_atoms": 41.4, "zero_point_energy_mev_per_atom": 25.8}, "vibrations": {"method": "Our sums over the same harmonic r²SCAN+rVV10 modes and Allen–Feldman diffusivities of our DFT code, with the cells pooled. A participation ratio is 1 where all atoms share a mode's energy equally.", "known_error": "They weren't checked against measurements. In four cells of various glasses, VASP's wavenumbers agreed within about 5 cm⁻¹ (root mean square). So small a cell describes the lowest band poorly, and overstates a localised mode's participation ratio.", "columns": ["per cent of the modes", "their mean diffusivity in mm²/s", "per cent of the conductivity at 300 K", "their mean participation ratio at Γ", "per cent of the infrared intensity at Γ, by the Born charges of cells 4 and 6"], "by_wavenumber_per_cm": {"0 to 20": [1.8, 0.609, 9.4, 0.37, 0.1], "20 to 40": [8.1, 0.305, 21.7, 0.44, 1.2], "40 to 60": [11.3, 0.216, 21.5, 0.44, 2.9], "60 to 80": [11.1, 0.166, 16.2, 0.44, 3.7], "80 to 100": [9.6, 0.126, 10.6, 0.42, 4.4], "100 to 120": [7.5, 0.096, 6.2, 0.35, 4.5], "120 to 140": [6.0, 0.072, 3.7, 0.26, 5.9], "140 to 160": [5.2, 0.041, 1.8, 0.18, 7.5], "160 to 180": [6.8, 0.045, 2.6, 0.19, 12.9], "180 to 200": [7.3, 0.043, 2.6, 0.2, 11.1], "200 to 220": [5.5, 0.029, 1.3, 0.15, 7.7], "220 to 240": [3.9, 0.017, 0.5, 0.09, 6.6], "240 to 260": [3.9, 0.015, 0.5, 0.08, 9.6], "260 to 280": [4.8, 0.018, 0.7, 0.1, 7.8], "280 to 300": [4.2, 0.017, 0.5, 0.08, 8.1], "300 to 320": [2.6, 0.013, 0.2, 0.07, 5.4], "320 to 340": [0.3, 0.003, 0.0, 0.04, 0.7]}}, "run_times": ["r²SCAN+rVV10 relaxation, perturbation theory and Allen–Feldman sums in our DFT code, 4 runs (97 to 103 atoms): 894 to 1,179 s each on 16 vCPUs (AMD EPYC).", "r²SCAN+rVV10 relaxation, perturbation theory with a field and Allen–Feldman sums in our DFT code, 2 runs (103 atoms): 1,218 to 1,244 s each on 16 vCPUs (AMD EPYC)."]}